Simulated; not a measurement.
{"formula": "Zr4RhZn", "space_group": "P4/mmm", "property": "Raman spectrum", "method": {"name": "harmonic modes at Γ, from force constants by perturbation theory in r²SCAN", "program": "The DFT code, with our own scripts for the modes and their symmetries", "known_error": "In our tests on 8 metals, half of 23 measured Raman lines were met within 2.1%, but three were 13 to 15% off."}, "notes": ["The lines' areas aren't calculated.", "The k-points can move a metal's low modes far: in our tests a denser mesh raised one by half in one metal, and made a large imaginary one real in another."], "caution": "Some of these results are doubtful; see the notes after them.", "structure": {"cell": {"a": 3.311, "c": 10.842}, "sites": [["Zr", "2g", 0, 0, 0.3397], ["Zr", "2h", 0.5, 0.5, 0.1501], ["Rh", "1a", 0, 0, 0], ["Zn", "1d", 0.5, 0.5, 0.5]], "relaxed_in": "r²SCAN", "starting_structure": "a guess, made by putting other elements into another crystal's structure, and relaxing or resizing it with learned potentials"}, "values": {"lines_allowed_by_symmetry": 4, "strongest_line_cm-1": null, "strongest_line_percent_of_area": null, "strongest_line_efficiency_1e-9_per_cm_per_sr": null, "total_efficiency_1e-9_per_cm_per_sr": null, "lines": [{"frequency_cm-1": 77, "symmetry": "Eg", "kinetic_energy_and_motion": "Zr 100%"}, {"frequency_cm-1": 141, "symmetry": "A1g", "kinetic_energy_and_motion": "Zr 100%"}, {"frequency_cm-1": 160, "symmetry": "Eg", "kinetic_energy_and_motion": "Zr 100%"}, {"frequency_cm-1": 226, "symmetry": "A1g", "kinetic_energy_and_motion": "Zr 100%"}], "optical_modes_by_where_symmetry_allows_them": {"Raman": "2A1g + 2Eg", "infrared": "3A2u + 3Eu"}}, "ground_state": {"method": "r²SCAN", "program": "dft", "energy_above_hull_meV_per_atom": 0, "magnetic_order": "none"}, "notes_on_the_results": {"notes": ["In r²SCAN the crystal has no gap, so any laser would be in resonance.", "A separate calculation of its harmonic spectrum, by frozen waves, found no imaginary mode at its own wavevectors."]}, "run_times": {"this_property": ["r²SCAN DFPT Γ-point phonons with their ground state (6 atoms, 726 k-points): 4.4 min on 16 vCPUs (Intel Xeon)."]}}